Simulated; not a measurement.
{"formula": "YbBiGeO5", "space_group": "Pbca", "property": "relaxed structure and formation energy", "method": {"name": "r²SCAN", "program": "dft", "known_error": "On oxides and halides in our tests, it missed measured formation enthalpies by 0.07 eV per atom and volumes by 1% on average. Its competing phases and elements may have used any of our builds. Put on one zero, their energies agreed within 0.13 meV per atom in nine of ten, but about one magnetic run in fifty ended in another state."}, "notes": ["A learned potential took the relaxation's first steps, and DFT finished it. No distortion of lower symmetry was looked for, except any that an order of spins or orbitals brings, so the crystal may be unstable against one.", "The values with spin–orbit coupling rest on a further run, with no atom moved and the spins started along c. All the others leave it out. In our tests on four compounds of Pb, formation energies lay 0.12 eV per atom below measured enthalpies on average without the coupling, and 0.03 below with it.", "The hull is built from a list of measured and predicted phases of these elements, in the same method. Most of those were relaxed by a learned potential and then loosely by DFT, which in a few left the potential's cell as it was.", "Without spin–orbit coupling, which lowers free atoms of Tl, Pb, Bi and Po, the cohesive energy is too high.", "A label such as O1 counts that element's sites, in the structure's order.", "Our list of phases has no other structure of this formula, so none was compared.", "r²SCAN binds trivalent Yb too weakly, by about 0.6 eV for each Yb atom beyond its usual error, and divalent YbCl₂ by 0.4, in our tests against measurement. It also puts Yb's filled 4f levels too high, which narrows the gap of a compound of divalent Yb or closes it.", "Beside the open 4f shell of trivalent Ce, Eu or Yb, the gap in r²SCAN usually opens at the 4f levels, and was 4 to 8 times too narrow in our tests on five oxides.", "With spin–orbit coupling a gap in r²SCAN is usually too narrow, so it needn't be nearer the real one than the gap without.", "r²SCAN can choose the wrong magnetic order, or give one to a crystal that really has none."], "caution": "Some of these results are doubtful; see the notes after them.", "structure": {"cell": {"a": 5.304, "b": 15.237, "c": 10.925}, "sites": [["Yb", "8c", 0.0101, 0.0529, 0.1409], ["Bi", "8c", 0.0418, 0.7368, 0.1456], ["Ge", "8c", 0.0049, 0.0956, 0.5978], ["O", "8c", 0.0621, 0.1984, 0.669], ["O", "8c", 0.15, 0.5219, 0.8065], ["O", "8c", 0.1922, 0.6245, 0.0264], ["O", "8c", 0.2008, 0.5605, 0.5415], ["O", "8c", 0.2478, 0.6507, 0.2658]], "relaxed_in": "r²SCAN", "before_relaxation": {"source": "a measured one from the Crystallography Open Database", "space_group": "Pbca", "cell": {"a": 5.315, "b": 15.225, "c": 11.025}, "sites": [["Yb", "8c", 0.0083, 0.0529, 0.1405], ["Bi", "8c", 0.0434, 0.7378, 0.147], ["Ge", "8c", 0.0063, 0.097, 0.5969], ["O", "8c", 0.0664, 0.1989, 0.6711], ["O", "8c", 0.1486, 0.5217, 0.8078], ["O", "8c", 0.1859, 0.6233, 0.026], ["O", "8c", 0.1975, 0.563, 0.5415], ["O", "8c", 0.2481, 0.6526, 0.2641]]}}, "values": {"formation_energy_eV_per_atom": -2.254, "energy_above_hull_meV_per_atom": 0, "cohesive_energy_eV_per_atom": 5.05, "band_gap_eV": 1.02, "gap_is_direct": false, "least_direct_gap_eV": 1.05, "density_g_per_cm3": 8.04, "volume_Å3_per_atom": 13.79, "magnetic_order": "antiferromagnetic", "kind_of_order_is_decided_in_this_method": true, "net_moment_μB_per_formula_unit": 0.0, "formation_energy_with_spin_orbit_eV_per_atom": -2.211, "band_gap_with_spin_orbit_eV": 0.81, "dimensions_of_bonding": 3, "is_polar": false, "nearest_neighbours_Å": {"Ge–O": 1.74, "Bi–O": 2.15, "Yb–O": 2.26}, "neighbours": {"Yb": "7 O at 2.26 to 2.39 Å", "Bi": "5 O at 2.15 to 2.33 Å", "Ge": "4 O at 1.74 to 1.78 Å [GeO₄ tetrahedron, angles 103 to 116°]", "O1": "1 Ge at 1.78 Å and 2 Bi at 2.32 and 2.33 Å", "O2 and O4": "1 Ge at 1.74 to 1.76 Å and 2 Yb at 2.26 to 2.30 Å", "O3": "1 Ge at 1.77 Å, 1 Yb at 2.29 Å and 1 Bi at 2.29 Å", "O5": "2 Bi at 2.15 and 2.26 Å and 2 Yb at 2.27 and 2.39 Å"}, "shortest_distances_of_other_pairs_Å": {"Bi–Ge": 3.43, "Yb–Ge": 3.46, "Yb–Yb": 3.48, "Bi–Bi": 3.5, "Ge–Ge": 3.61, "Yb–Bi": 3.66}, "lowest_mixture_of_other_formulas": [{"formula": "Yb2Ge2O7", "space_group": "Fd-3m", "share_of_atoms": 0.63, "formation_energy_eV_per_atom": -2.673, "structure_is_from": "the Materials Project"}, {"formula": "Bi12GeO20", "space_group": "I23", "share_of_atoms": 0.344, "formation_energy_eV_per_atom": -1.363, "structure_is_from": "the Materials Project"}, {"formula": "Yb2O3", "space_group": "Ia-3", "share_of_atoms": 0.026, "formation_energy_eV_per_atom": -3.469, "structure_is_from": "the Materials Project"}], "energy_above_that_mixture_meV_per_atom": -10}, "measured": ["Measured at 295 K: a = 5.315 Å, b = 15.225 Å and c = 11.025 Å (Cascales et al., Journal of Materials Chemistry, 2002; COD 7204508). The relaxed volume is 1.0% smaller. In the measured cell, the relaxed fractional coordinates put every atom within 0.05 Å of its measured place.", "Measured: volume 13.94 Å³/atom (295 K, diffraction)."], "notes_on_the_results": {"notes": ["The lowest orders that were compared lie within 1 meV per magnetic atom of each other, so in this method the crystal would order only below about 10 K, if at all, unless other pairs of spins couple more strongly.", "Through its 7 O, Yb shares edges with 3 Yb and 2 Bi, and corners with 1 Bi and 5 Ge. Through its 5 O, Bi shares edges with 2 Yb and 2 Bi, and corners with 1 Yb and 3 Ge. Through its 4 O, Ge shares corners with 5 Yb and 3 Bi.", "The formation energy is relative to fcc Yb, rhombohedral Bi, diamond Ge and O₂ molecules.", "The relaxed crystal is itself among the listed phases, one from the Materials Project, and the Materials Project or the COD lists a sample in its space group.", "The band gap is indirect, from Γ to the zone-boundary point k = (0.5, 0.5, 0). The least direct gap lies at Γ. Here k is in the reciprocal axes of the conventional cell.", "Spin–orbit coupling changes the gap by at most a third, and on average narrows the direct gaps by under a third of the least one, so the bands are taken not to be inverted by it. Its band edges weren't searched for again with spin–orbit coupling, so its gap with that may be too wide."]}, "run_times": {"relaxation_and_ground_state": ["The learned potential PET-MAD, first guess at the structure, which DFT may not use (64 atoms): 14 s on 4 vCPUs (AMD EPYC).", "r²SCAN single point, 35 runs: from 19 s (64 atoms, 16 k-points, light settings) to 4.6 min (64 atoms, 48 k-points, spin-polarised) on 16 vCPUs, summing to 50 min.", "r²SCAN relaxation (64 atoms, 30 k-points, spin-polarised, 8 steps): 2.8 min on 16 vCPUs (Intel Xeon).", "r²SCAN single point with band energies, 3 runs (64 atoms, spin-polarised): from 2.8 min (8 k-points, bands at 11 k-points) to 5.2 min (48 k-points, bands at 40 k-points) on 16 vCPUs (Intel Xeon), summing to 12 min.", "r²SCAN+SOC single point with band energies (64 atoms, 8 k-points, bands at 11 k-points): 3.8 min on 16 vCPUs (Intel Xeon).", "Together these used 18 vCPU-hours."]}}